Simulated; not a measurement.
{"fragment": "CH3C(CH2)OH", "formula": "C3H6O", "face": "Rh(211)", "about": "Part of a network of reactions for the thermal atomic layer deposition of Rh on itself. The slab was cut from the crystal at rev-vdW-DF2's lattice (a = 3.811 Å), and is 8.4 Å thick, with its lowest 50% of atoms held. It has (111) terraces three atoms wide, between (100) steps. In rev-vdW-DF2's tests of this slab with Cl, CO and an adatom, a finer k-mesh than the energies' moved an energy of adsorption by up to 0.02 eV (1.3%), a wider cell (where the site was the same) by 0.006 eV (0.4%), and more held layers by 0.03 eV (1.7%), where the percentages are of those energies' mean size. The clean slab has no moment in rev-vdW-DF2, but r²SCAN+rVV10 has a magnetic state that is 2 meV an atom lower, which isn't used.", "method": "Plane-wave PAW DFT. rev-vdW-DF2 made the structures and vibrations, from starts that learned potentials proposed, and r²SCAN+rVV10, optB88-vdW and RPBE are single points on those structures. optB88-vdW is close kin to rev-vdW-DF2, so their agreement shows little, and RPBE has no dispersion, so it binds large fragments too weakly. A star marks what is adsorbed. Each fragment is alone in its cell on a clean face, where a film that grows is crowded and rough. Energies are electronic, with no zero-point energy unless they say so. The slab is Rh72, with its lowest 36 atoms held, in a cell of 1.07 nm² by 25 Å, with a dipole correction. Its k-mesh is 2×2 shifted for structures and 3×3 for energies, which are extrapolated from a Gaussian smearing of 0.2 eV. Each energy had a search for lower electronic states. rev-vdW-DF2's also tested for a magnet, and the other methods have spin only where it found one. Free molecules and solids were relaxed in rev-vdW-DF2 too, in cells and meshes of their own, and each method has one cutoff for them and the slab. Atoms count as bonded within 1.22 times the sum of their covalent radii plus 0.1 Å, and hollows of different stacking aren't told apart. Wavenumbers are with the slab held still, so by the reduced mass the stretch of a bond to one of its atoms is too low, by up to about half where that atom is much the lighter.", "search": "The learned potential PET-MAD relaxed 112 starts, which were made by docking it at random sites. It then tried 64 changes to the lowest. Another learned potential relaxed 144 more starts. DFT relaxed 5 of the proposed structures.", "known_errors": ["Against 9 binding energies of H, O and small molecules on Ru, Rh and Ir, derived from measurements, the mean absolute error was 0.33 eV (29% of the mean size) in rev-vdW-DF2, 0.49 (43%) in r²SCAN+rVV10, 0.33 (29%) in optB88-vdW and 0.29 (25%) in RPBE. In rev-vdW-DF2, all of them were too strong. RPBE's error is mostly that of NH₃ and two alkanes, which it binds too weakly or not at all. In rev-vdW-DF2, 7 differences between them of over 0.2 eV (0.61 on average) were 25% off, and 100% had the right sign. So rev-vdW-DF2 missed our pass mark (0.2 eV and 25%, with differences under 50% off and 85% right in sign). Trends between faces are barely tested. No measured case had a halogen, a precursor or a large ligand, or was on Mo or a compound.", "A random 75 early fragments were searched again, about three times as hard and from another seed. In rev-vdW-DF2 that found a state over 0.1 eV lower (3% of a mean formation energy) in 6 of them, by at most 0.8 eV. The larger ones among them had had about 50 to 65 starts on PET-MAD, where later ones have 112."], "adsorption_energy_eV": {"reaction": "CH3C(CH2)OH(g) → CH3C(CH2)OH*", "rev-vdW-DF2": -1.79, "r²SCAN+rVV10": -2.09, "optB88-vdW": -1.79, "RPBE": -0.7, "range": "1.39 eV, 87% of their mean size (0.30 eV without RPBE)", "signs": "agree"}, "formation_energy_eV": {"reaction": "3 CH4(g) + H2O(g) → CH3C(CH2)OH* + 4 H2(g)", "rev-vdW-DF2": 1.55, "r²SCAN+rVV10": 1.64, "optB88-vdW": 1.52, "RPBE": 3.02, "range": "1.50 eV, 78% of their mean size (0.12 eV without RPBE)", "signs": "agree"}, "desorption": {"about": "Whole, by detailed balance with an ideal gas, assuming that every collision sticks with no barrier, on 15 sites a nm². It may react sooner. The adsorbate's atoms vibrate harmonically on a rigid slab, with imaginary modes and those under 50 cm⁻¹ raised to that, which understates the entropy of what is loosely bound.", "°C": [200, 300, 400], "rev-vdW-DF2_zero_point_change_on_adsorbing_eV": 0.02, "free_energy_of_adsorption_at_10_Pa_eV": {"rev-vdW-DF2": [-0.47, -0.21, 0.06], "r²SCAN+rVV10": [-0.77, -0.5, -0.24], "optB88-vdW": [-0.47, -0.2, 0.06], "RPBE": [0.62, 0.89, 1.15]}, "log10_rate_constant_per_s": {"rev-vdW-DF2": [-1.0, 2.2, 4.4], "r²SCAN+rVV10": [-4.2, -0.4, 2.2], "optB88-vdW": [-1.0, 2.2, 4.4], "RPBE": [10.6, 11.8, 12.6], "range": [14.8, 12.2, 10.4], "range_without_RPBE": [3.2, 2.6, 2.2]}}, "in_rev-vdW-DF2": {"bonded": "C to 1 Rh (×2); O to 1 Rh", "bonds_to_the_slab_Å": {"C1–Rh(s)": [2.14], "C4–Rh(s)": [2.15], "O9–Rh(s)": [2.29]}, "own_bonds_Å": {"C1–C4": 1.41, "C4–C5": 1.5, "C4–O9": 1.43}, "bader_charge_e": -0.0, "bader_charges_e": {"C1": -0.09, "C4": 0.35, "C5": 0.02, "O9": -1.03}, "work_function_eV": {"clean": 5.15, "with_it": 4.55}, "d_band_centre_of_the_bonded_atoms_when_clean_eV": -1.59, "largest_move_of_a_slab_atom_Å": 0.07, "wavenumbers_cm-1": "56 75 101 191 222 237 374 377 438 504 580 706 760 870 905 968 1008 1157 1175 1349 1366 1405 1418 1482 2897 2953 3020 3028 3113 3471", "poses_and_their_eV_above_it_on_the_structures_mesh": [["C to 1 Rh (×2); O to 1 Rh", 0.0], ["C to 1 Rh (×2); O to 1 Rh", 0.03], ["C to 1 Rh (×2); O to 1 Rh", 0.05], ["C to 2 Rh; H to 1 Rh; C to 1 Rh", 0.08]], "structure_Å": "C1 0.00 0.00 2.16; H2 -1.07 -0.16 2.33; H3 0.67 -0.74 2.60; C4 0.49 1.31 1.96; C5 1.84 1.80 2.37; H6 2.19 2.61 1.71; H7 2.58 0.98 2.31; H8 1.80 2.17 3.41; O9 -0.51 2.33 1.95; H10 -0.08 3.17 1.67; Rh(s) 0.39 0.29 0.07; Rh(s) -1.71 2.03 0.03"}, "run_times": ["a search for a fragment's poses with the learned potential PET-MAD (82 atoms): 836 s on 16 vCPUs (Intel Xeon).", "relaxations with a learned potential, and not DFT (82 atoms): 25 s on one shared H100.", "rev-vdW-DF2 relaxation of a slab, 6 runs (72 to 82 atoms): 34 to 527 s each on 16 vCPUs (AMD EPYC, Intel Xeon).", "rev-vdW-DF2 single point on a slab, with a search for lower electronic states, 3 runs (72 to 82 atoms): 25 to 892 s each on 16 vCPUs (AMD EPYC, Intel Xeon).", "r²SCAN+rVV10 single point on a slab, with a search for lower electronic states, 2 runs (72 to 82 atoms): 122 to 323 s each on 16 vCPUs (AMD EPYC, Intel Xeon).", "optB88-vdW single point on a slab, with a search for lower electronic states, 2 runs (72 to 82 atoms): 38 to 65 s each on 16 vCPUs (AMD EPYC).", "RPBE single point on a slab, with a search for lower electronic states, 2 runs (72 to 82 atoms): 29 to 43 s each on 16 vCPUs (AMD EPYC).", "rev-vdW-DF2 force constants of an adsorbate by finite differences in the DFT code, 2 runs (82 atoms): 546 to 719 s each on 16 vCPUs (AMD EPYC, Intel Xeon)."]}